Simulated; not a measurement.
{"formula": "Sr3LaCo4O12", "space_group": "Pm", "property": "refractive index and optical absorption", "method": {"name": "r²SCAN+U by independent particles, moved to HSE06's gap, without excitons, local fields, phonons or spin–orbit coupling", "program": "dft", "known_error": "We have no test on magnets, and in our tests on 54 other crystals with direct gaps over 1.2 eV, it missed the refractive index measured below the gap by 3% on average."}, "notes": ["The onsets share the error of HSE06's gap. In our tests on 44 magnetic insulators of 3d metals, HSE06 missed the measured gap, mostly an edge of absorption, by 0.7 eV on average, and was usually too wide.", "The remaining notes are on the crystal's structure and ground state.", "In our tests on oxides, the gap in r²SCAN with a U missed measured ones by 0.5 eV on average, and was about as often too wide as too narrow.", "r²SCAN+U can choose the wrong magnetic order, or give one to a crystal that really has none."], "caution": "Some of these results are doubtful; see the notes after them.", "structure": {"cell": {"a": 4.845, "b": 5.393, "c": 9.211, "beta": 89.98}, "sites": [["Sr", "1a", 0, 0, 0], ["Sr", "1a", 0.4898, 0, 0.6579], ["Sr", "1b", 0.5016, 0.5, 0.1615], ["La", "1b", -0.0071, 0.5, 0.4832], ["Co", "1a", 0.3465, 0, 0.3293], ["Co", "1a", 0.8449, 0, 0.3284], ["Co", "1b", 0.1407, 0.5, 0.8234], ["Co", "1b", 0.6408, 0.5, 0.8226], ["O", "1a", 0.0922, 0, 0.487], ["O", "1a", 0.6024, 0, 0.1715], ["O", "1b", 0.373, 0.5, 0.6664], ["O", "1b", 0.8982, 0.5, 0.9757], ["O", "2c", 0.0938, 0.2357, 0.253], ["O", "2c", 0.3942, 0.2727, 0.9003], ["O", "2c", 0.605, 0.2364, 0.4087], ["O", "2c", 0.8834, 0.2739, 0.743]], "relaxed_in": "r²SCAN+U (U = 2.3 eV on Co)", "starting_structure": "a guess, made by putting other elements into another crystal's structure, and relaxing or resizing it with learned potentials"}, "values": {"refractive_index_at_long_wavelengths": 2.33, "electronic_permittivity": 5.43, "refractive_index_at_589_nm": 2.52, "refractive_index_at_589_nm_by_polarisation": {"at 6° from b": 2.38, "at 8° from c": 2.44, "nearly perpendicular to the bc plane": 2.73}, "birefringence_at_long_wavelengths": 0.277, "birefringence_at_589_nm": 0.343, "abbe_number": null, "onset_of_direct_absorption_at_1_per_μm_eV": 2.27, "onset_above_band_gap_eV": 0.13, "onset_of_direct_absorption_at_10_per_μm_eV": 3.3, "direct_absorption_at_589_nm_per_μm": 0, "efficiency_of_an_ideal_solar_cell_0.5_μm_thick_by_direct_absorption_percent": 14.8}, "ground_state": {"method": "r²SCAN+U", "program": "dft", "energy_above_hull_meV_per_atom": 14, "magnetic_order": "antiferromagnetic", "kind_of_order_is_decided_in_this_method": false}, "notes_on_the_results": {"notes": ["Those differ slightly, which adds to the error of any difference between the runs, and can by itself fail a check.", "Every transition is moved up by 1.21 eV, which makes the least direct gap 2.15 eV, as in HSE06. That is also its band gap, to within 0.02 eV.", "The transition across r²SCAN+U's least direct gap is forbidden or nearly so: its Kane energy 2|p|²/m is under 0.01 eV. No transition at that point up to 3.0 eV higher has a mean Kane energy of 1 eV.", "Some polarisation reaches 1 per μm at 2.16 eV, and at 2.95 eV all of them do, a spread of 0.80 eV. The first polarisation lies at 14° from c and the last nearly perpendicular to the ac plane, 69° apart. In between, the strongest absorption falls back to 1.6 per μm, at 2.85 eV.", "Up to 9 eV, the mean ε₂, smoothed by 0.1 eV, has a peak of 6.8 at 4.8 eV.", "The mean index rises by 0.1399 from 656 to 486 nm, for an Abbe number of 10.9, which doesn't count, since the crystal absorbs at or near those wavelengths.", "Sunlight (AM1.5G) offers 11.7 mA/cm² above the band gap of 2.14 eV, of which a film 500 nm thick on a mirror, with no reflection at its front, absorbs 8.8. With only the radiative loss of a perfect absorber with that gap, a film's efficiency would be 14.8%. That is as uncertain as the absorption near the edge.", "The shift exceeds the gap that it corrects, so the strength of the absorption near the edge is uncertain. Where that absorption is strong, the index is uncertain too, even at long wavelengths. In a magnet one shift for all transitions is crude, and those within an ion's own shell, which colour many such crystals, are missing. r²SCAN+U misplaces the f levels of La, so the transitions from or to them are unreliable.", "The remaining notes are on the crystal's structure and ground state.", "The magnetic order is undecided, since the lowest states are too close to rank with confidence.", "The gap depends on the order: in r²SCAN+U and on the same k-points, another state, with a net moment of 1.0 μB per formula unit, has a gap that is 0.11 eV narrower."]}, "run_times": {"this_property": ["HSE06 single point with band energies (40 atoms, 20 k-points, bands at 6 k-points, spin-polarised): 99 min on 32 vCPUs (Intel Xeon).", "PBEsol+U single point, 2 runs (40 atoms, 6 k-points, spin-polarised): 23 to 52 s each on 4 vCPUs (Intel Xeon).", "PBEsol+U search for the lowest filling of the orbitals (40 atoms, 6 k-points, spin-polarised, light settings): 7.3 min on 16 vCPUs (Intel Xeon).", "HSE06 single point with band energies (40 atoms, 20 k-points, bands at 6 k-points, spin-polarised): 9.4 min on 32 vCPUs (Intel Xeon).", "r²SCAN+U single point with independent-particle optics (40 atoms, 84 k-points, 42-point k-mesh for the optics, 384 bands, k·p interpolation between the k-points, spin-polarised): 15 min on 16 vCPUs (Intel Xeon).", "r²SCAN+U single point with independent-particle optics (40 atoms, 84 k-points, 1 k-point for the optics, 144 empty bands, spin-polarised): 30 min on 16 vCPUs (Intel Xeon).", "Together these used 72 vCPU-hours."]}}